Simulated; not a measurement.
{"formula": "Ca6Rh2Sn", "space_group": "Immm", "property": "electric field gradients and quadrupole couplings", "method": {"name": "r²SCAN", "program": "dft", "known_error": "In our tests on 74 crystals, none a known magnet or with a U, 83 quadrupole couplings lay typically 10% from the measured ones, but small ones can be far off, and in four salts with nearly degenerate d orbitals Fe's Mössbauer splittings were mostly 1.6 to 3 times too large."}, "notes": ["The gradients are for atoms at rest. Vzz is the tensor's principal value of largest size. A coupling is the size of eQVzz/h, for the isotope's tabulated quadrupole moment Q (Stone, IAEA, INDC(NDS)-0833, 2021). A site's number counts its element's sites in the structure's order.", "Spin–orbit coupling is left out, which can move the gradients at and beside Sn. In our tests it moved some heavy elements' by next to nothing, and Bi's in Bi₂Se₃ by over half.", "The gradients are those of the magnetic state, whose order, uneven filling of the orbitals or slight distortion can give a site a gradient or an asymmetry that the structure's symmetry forbids. Where it makes a site's atoms differ, the largest is given. An NQR line leaves out the hyperfine field of that order, which would split it.", "The remaining notes are on the crystal's structure and ground state.", "r²SCAN can give a metal moments that are too large, or that the real one lacks, and can choose the wrong order."], "caution": "Some of these results are doubtful; see the notes after them.", "structure": {"cell": {"a": 9.616, "b": 9.734, "c": 10.724}, "sites": [["Ca", "8l", 0, 0.1866, 0.1694], ["Ca", "8m", 0.2959, 0, 0.2397], ["Ca", "8n", 0.3183, 0.2885, 0], ["Rh", "4e", 0.1479, 0, 0], ["Rh", "4i", 0, 0, 0.3797], ["Sn", "2b", 0, 0.5, 0.5], ["Sn", "2d", 0.5, 0, 0.5]], "relaxed_in": "r²SCAN", "starting_structure": "a calculated one from the Alexandria database"}, "values": {"sites": {"Ca1": {"Vzz_1e21_V_per_m2": 1.53, "asymmetry": 0.86, "Vzz_axis": "along a", "isotope": "43Ca", "quadrupole_coupling_size_MHz": 1.51, "highest_NQR_line_MHz": 0.299}, "Ca2": {"Vzz_1e21_V_per_m2": 2.9, "asymmetry": 0.21, "Vzz_axis": "along b", "isotope": "43Ca", "quadrupole_coupling_size_MHz": 2.86, "highest_NQR_line_MHz": 0.611}, "Ca3": {"Vzz_1e21_V_per_m2": -2.63, "asymmetry": 0.31, "Vzz_axis": "towards a neighbouring Rh", "isotope": "43Ca", "quadrupole_coupling_size_MHz": 2.6, "highest_NQR_line_MHz": 0.551}, "Rh1": {"Vzz_1e21_V_per_m2": -4.32, "asymmetry": 0.24}, "Rh2": {"Vzz_1e21_V_per_m2": null}, "Sn1": {"Vzz_1e21_V_per_m2": 10.8, "asymmetry": 0.09}, "Sn2": {"Vzz_1e21_V_per_m2": -6.23, "asymmetry": 0.21}}}, "ground_state": {"method": "r²SCAN", "program": "dft", "energy_above_hull_meV_per_atom": 31, "magnetic_order": "ferromagnetic"}, "notes_on_the_results": {"notes": ["In 10²¹ V/m², Vzz comes out as −0.33 (asymmetry 0.30) at Rh2. That isn't given as a value, since it changes much with the k-points.", "At Rh1, Sn1 and Sn2, a coarser mesh of k-points may change the gradient by up to a quarter, or by 0.04 × 10²¹ V/m² where it is small.", "Where the asymmetry is near 1, Vzz's sign and axis say little."]}, "run_times": {"this_property": ["r²SCAN single point with electric field gradients, 2 runs (18 atoms, spin-polarised): 1.8 min (192 k-points) and 2.3 min (384 k-points) on 16 vCPUs (Intel Xeon)."]}}